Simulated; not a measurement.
{"formula": "ZrMo2", "space_group": "Fd-3m", "property": "relaxed structure and ground state", "method": {"name": "PBE", "program": "VASP 6.6.1", "in_general": "The crystal is relaxed with density functional theory in VASP, a plane-wave PAW code, using PBE, a GGA functional, with spin. DFT starts from a learned potential's guess (PET-MAD or PET-OMat) where that lies near the starting structure, and from the starting structure too where the guess goes far. A few collinear magnetic orders are tried wherever a moment survives, and the relaxation keeps the starting symmetry unless such an order lowers it. All this is at 0 K, for perfectly ordered crystals, without zero-point energy, spin–orbit coupling, a Hubbard U or long-range dispersion forces. VASP gives the energies, forces and stresses, and our own optimiser moves the atoms and the cell, with the stress corrected for the finite cutoff."}, "values": {"volume_Å3_per_atom": 18.35, "density_g_per_cm3": 8.54, "formation_energy_eV_per_atom": -0.136, "band_gap_eV": 0.0, "magnetic_order": "none"}, "structure": {"origin_choice": 2, "cell": {"a": 7.609}, "sites": [["Zr", "8a", 0.125, 0.125, 0.125], ["Mo", "16d", 0.5, 0.5, 0.5]], "relaxed_in": "PBE", "starting_structure": "a measured one from the Crystallography Open Database", "before_relaxation": {"space_group": "Fd-3m", "origin_choice": 2, "cell": {"a": 7.587}, "sites": [["Zr", "8a", 0.125, 0.125, 0.125], ["Mo", "16d", 0.5, 0.5, 0.5]]}}, "measured": ["Measured at an unlisted temperature: a = 7.587 Å (Rapp, Journal of the Less-Common Metals 21, 27, 1970; COD 1522745). The relaxed volume is 0.9% larger."], "notes_on_the_results": {"notes": ["Relaxed ZrMo₂: space group Fd-3m, 6 atoms in the primitive cell, 18.35 Å³ per atom, 8.54 g/cm³", "Neighbours: Zr has 12 Mo at 3.15 Å and 4 Zr at 3.29 Å. Mo has 6 Mo at 2.69 Å and 6 Zr at 3.15 Å [icosahedron].", "Formation energy: −0.136 eV per atom, from hcp Zr (space group P6_3/mmc) and bcc Mo (space group Im-3m).", "Magnetism: no moments. No lower state came from starting with parallel spins.", "Band gap (PBE): none, so it is a metal. The density of states at the Fermi level, averaged over about 0.1 eV, is 0.54 per eV per atom."]}, "run_times": {"this_calculation": ["VASP, PBE single point, 4 runs (6 atoms): from 16 s (4×4×4 k-mesh, spin-polarised, light settings) to 34 s (6×6×6 k-mesh, spin-polarised, light settings) on 16 vCPUs (AMD EPYC), summing to 92 s.", "The learned potential PET-OMat, finite-difference Hessian to precondition DFT's relaxation (6 atoms): 7 s on 4 vCPUs (AMD EPYC).", "VASP, PBE relaxation (6 atoms, 6×6×6 k-mesh, 1 step): 16 s on 16 vCPUs (Intel Xeon).", "VASP, PBE single point with band energies (6 atoms, 432 k-points, bands at 45 k-points): 32 s on 16 vCPUs (Intel Xeon).", "Together these used 38 vCPU-minutes."]}}